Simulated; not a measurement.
{"formula": "In2GaAs3", "space_group": "I-4m2", "property": "Pockels effect", "method": {"name": "r²SCAN perturbation theory for χ⁽²⁾, the Raman tensors and the Born charges, and r²SCAN+rVV10 finite displacements for the vibrations at Γ, in a clamped cell at 0 K and at low optical frequency", "program": "The DFT code, with our own scripts for combining those by Veithen, Gonze and Ghosez's formula", "known_error": "The error of these figures isn't known, since our tests against measurement counted no such run."}, "caution": "Some of these results are doubtful; see the notes after them.", "structure": {"cell": {"a": 4.19, "c": 17.892}, "sites": [["In", "4e", 0, 0, 0.3373], ["Ga", "2a", 0, 0, 0], ["As", "2c", 0, 0.5, 0.25], ["As", "4f", 0, 0.5, 0.5748]], "relaxed_in": "r²SCAN+rVV10", "starting_structure": "a calculated one from the Materials Project"}, "values": {"largest_r_pm_per_V": null, "largest_n3r_pm_per_V": null, "largest_n3r_over_the_permittivity_along_the_field_pm_per_V": null}, "ground_state": {"method": "r²SCAN+rVV10", "program": "dft", "energy_above_hull_meV_per_atom": 21, "magnetic_order": "none"}, "notes_on_the_results": {"notes": ["This run failed a check, so its figures are only in these notes, as calculated, and aren't given as values. In r²SCAN+rVV10 the gap is only 0.25 eV, under our limit of 0.3 eV, below which a response of third order may be far off. In r²SCAN+rVV10 the least direct gap is only 0.25 eV, under our limit of 0.7 eV, below which a response of third order depends strongly on the gap, and may not be converged. In r²SCAN+rVV10 the least direct gap is only 0.25 eV, under our limit of 0.3 eV, below which the response to a field may not be converged.", "The electrons' response keeps r²SCAN's own gap, which is about 0.3 eV on its k-mesh, though a mesh can miss the band edges. The cell is clamped, as above its acoustic resonances, so the part that a piezoelectric strain adds is left out.", "r in pm/V, with its electrons' and its ions' parts in brackets, and x, y and z along a, b and c: r₅₁ = −3.46 (−5.71, +2.26), r₁₃ = −2.61 (−5.53, +2.92), and symmetry gives the rest.", "The largest coefficient for any polarisation of the light and direction of the field is 3.73 pm/V, for light polarised at θ = 50° from z and φ = 0° from x, and a field at θ = 66° from z and φ = 0° from x. The clamped permittivity along that field is 15.8.", "Of that coefficient, taken as positive, the electrons give +6.46 pm/V and the ions −2.73. The ions' largest parts come from the vibrations at 235 cm⁻¹ (−1.13 pm/V, with its kinetic energy 52% on As and 47% on Ga), 221 cm⁻¹ (−0.80 pm/V, with 67% on As and 32% on In) and 226 cm⁻¹ (−0.52 pm/V, with 64% on As and 36% on In).", "The electrons' refractive index n at low frequency is 3.623 for light polarised across c and 3.564 along it. A field E changes the refractive index n by −n³rE/2.", "The product n³r reaches 174 pm/V, for about the same light and field as r.", "The ratio of n³r to the clamped permittivity along the field reaches 11.0 pm/V, for about the same light and field as r.", "The remaining notes are on the crystal's structure and ground state.", "In r²SCAN+rVV10, a gap as narrow as this crystal's is often half the real one, or less."]}, "run_times": {"this_property": ["r²SCAN DFPT Raman tensors and χ⁽²⁾ with their ground state (6 atoms, 64 k-points, 512-point k-mesh for the density and further k-points of its own for the field's response): 8.5 min on 16 vCPUs (AMD EPYC).", "r²SCAN+rVV10 finite-difference Γ-point phonons with their ground state (6 atoms, 243 k-points): 44 s on 16 vCPUs (AMD EPYC).", "r²SCAN DFPT permittivity and Born charges with their ground state (6 atoms, 243 k-points, 1,125-point k-mesh for the density and further k-points of its own for the field's response): 41 s on 16 vCPUs (AMD EPYC).", "Together these used 2.6 vCPU-hours."]}}